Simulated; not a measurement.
{"formula": "CaPt2Al2", "space_group": "I4/mmm", "property": "relaxed structure and formation energy", "method": {"name": "r²SCAN", "program": "our DFT code", "known_error": "On alloys and other crystals with few anions or none in our tests, it missed measured formation enthalpies by 0.05 eV per atom and volumes by 1.5% on average. Its competing phases and elements may have used one too. Put on one zero, their energies agreed within 0.13 meV per atom in nine of ten, but about one magnetic run in fifty ended in another state."}, "notes": ["A learned potential took the relaxation's first steps, and DFT finished it. No distortion of lower symmetry was looked for, except any that an order of spins or orbitals brings, so the crystal may be unstable against one.", "The values with spin–orbit coupling rest on a further run, with no atom moved. All the others leave it out. In our tests on six compounds, our DFT code and VASP differed by 0.01 eV per atom on average in the coupling's effect on the formation energy.", "The hull is built from a list of measured and predicted phases of these elements, in the same method. Most of those were relaxed by a learned potential and then loosely by DFT, which in a few left the potential's cell as it was.", "In our tests the cohesive energies of 22 transition metals missed by 0.4 eV per atom on average, and a compound carries its elements' errors in proportion.", "The states at the Fermi level are averaged over about 0.1 eV.", "The formation energy is relative to fcc Ca, fcc Pt and fcc Al.", "Our list of phases has no other structure of this formula, so none was compared."], "values": {"formation_energy_eV_per_atom": -1.108, "energy_above_hull_meV_per_atom": 0, "cohesive_energy_eV_per_atom": 5.23, "band_gap_eV": 0.0, "states_at_fermi_level_per_eV_per_atom": 0.39, "unenhanced_sommerfeld_coefficient_mJ_per_K2_per_mol_of_atoms": 0.92, "density_g_per_cm3": 8.59, "volume_Å3_per_atom": 18.71, "magnetic_order": "none", "formation_energy_with_spin_orbit_eV_per_atom": -1.089, "band_gap_with_spin_orbit_eV": 0.0, "states_at_fermi_level_with_spin_orbit_per_eV_per_atom": 0.39, "dimensions_of_bonding": 3, "is_polar": false, "nearest_neighbours_Å": {"Pt–Al": 2.51, "Ca–Pt": 3.19}, "neighbours": {"Ca": "8 Pt at 3.19 Å and 8 Al at 3.48 Å", "Pt": "4 Al at 2.51 Å, 1 Pt at 2.72 Å and 4 Ca at 3.19 Å", "Al": "4 Pt at 2.51 Å, 4 Al at 2.88 Å and 4 Ca at 3.48 Å [distorted cuboctahedron]"}, "lowest_mixture_of_other_formulas": [{"formula": "Pt2Al3", "space_group": "P-3m1", "share_of_atoms": 0.5, "formation_energy_eV_per_atom": -1.083, "structure_is_from": "the Materials Project"}, {"formula": "Ca2Pt2Al", "space_group": "C2/c", "share_of_atoms": 0.5, "formation_energy_eV_per_atom": -1.086, "structure_is_from": "the Materials Project"}], "energy_above_that_mixture_meV_per_atom": -23}, "structure": {"cell": {"a": 4.073, "c": 11.281}, "sites": [["Ca", "2a", 0, 0, 0], ["Pt", "4e", 0, 0, 0.3794], ["Al", "4d", 0, 0.5, 0.25]], "relaxed_in": "r²SCAN", "before_relaxation": {"source": "a calculated one from the Open Quantum Materials Database", "space_group": "I4/mmm", "cell": {"a": 4.099, "c": 11.352}, "sites": [["Ca", "2a", 0, 0, 0], ["Pt", "4e", 0, 0, 0.3791], ["Al", "4d", 0, 0.5, 0.25]]}}, "notes_on_the_results": {"notes": ["The relaxed crystal is itself among the listed phases, one from OQMD.", "No lower state came from starting with parallel spins."]}, "run_times": {"relaxation_and_ground_state": ["The learned potential PET-MAD, first guess at the structure, which DFT may not use (5 atoms): 14 s on 4 vCPUs (AMD EPYC).", "Our DFT code, r²SCAN single point, 5 runs (5 atoms): from 7 s (400 k-points, light settings) to 12 s (100 k-points, spin-polarised) on 4 vCPUs (AMD EPYC), summing to 45 s.", "Our DFT code, r²SCAN relaxation, 2 runs (5 atoms, 5 steps): 13 s (400 k-points) and 15 s (864 k-points) on 4 vCPUs (AMD EPYC).", "Our DFT code, r²SCAN single point with band energies (5 atoms, 512 k-points, bands at 187 k-points): 13 s on 4 vCPUs (AMD EPYC).", "Our DFT code, r²SCAN single point with density of states (5 atoms, 243 k-points, 1,944-point k-mesh for the density of states): 9 s on 4 vCPUs (AMD EPYC).", "Our DFT code, r²SCAN+SOC single point with density of states (5 atoms, 243 k-points, 1,944-point k-mesh for the density of states): 11 s on 16 vCPUs (AMD EPYC).", "Together these used 10 vCPU-minutes."]}}